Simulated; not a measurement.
{"formula": "NdZnPO", "space_group": "R-3m", "property": "Seebeck coefficient against doping and temperature", "of": {"carriers": "holes"}, "method": {"name": "Boltzmann equation at a constant relaxation time, on r²SCAN's bands with spin–orbit coupling", "program": "VASP 6.6.1 and BoltzTraP2 26.3.1", "known_error": "In our only tests with gaps over 1 eV in r²SCAN, on three oxides and TiCoSb, whose gaps reach 2.2 eV, it fell short of all 14 measured coefficients, typically by a third."}, "notes": ["The bands are VASP's, with its own PAW files, since our DFT code can't give spin–orbit coupling with the PAW files that we made to hold 4f in the core. So their gap without the coupling can differ from the ground state's.", "BoltzTraP2 interpolated the bands from 234 k-points that symmetry leaves distinct, and misses further points near the edges by about 1 meV.", "Each mass is that of one parabolic band with as many holes and the same conductivity or Seebeck coefficient.", "While one sign of carrier conducts, the coefficient depends on how the relaxation time changes with energy, and not on its length. The second set of values has scattering in proportion to the density of states, which in doped crystals missed measurements by more, nearly always falling short, and sometimes had the wrong sign.", "The highest power factor is sought among the dopings of 10¹⁷ to 10²¹ per cm³ that give the coefficient the carriers' own sign, and leave the Fermi level within 0.5 eV of the gap.", "Doping only moves the Fermi level in the static crystal's bands, which is crude at 10²¹ per cm³. Phonon drag and polarons are left out, and whether the crystal can be so doped or so heated isn't calculated.", "The remaining notes are on the crystal's structure and ground state.", "Nd is calculated as trivalent, with its 4f electrons held in the core, so their moment and levels are left out. Its PAW file is pslibrary's, regenerated with an added f projector that was set by agreement with VASP.", "The gap in r²SCAN is typically 20 to 30% too narrow, by our tests."], "caution": "Some of these results are doubtful; see the notes after them.", "values": {"net_doping_per_cm3": [1e+18, 1e+19, 1e+20, 1e+21], "seebeck_coefficient_microvolt_per_K": {"300 K": [505, 313, 144, 23], "600 K": [598, 401, 209, 45], "900 K": [639, 442, 246, 65]}, "seebeck_coefficient_with_scattering_by_density_of_states_microvolt_per_K": {"300 K": [406, 222, 103, 15], "600 K": [542, 348, 175, 31], "900 K": [603, 406, 218, 45]}, "seebeck_coefficient_by_axis_microvolt_per_K": {"a": {"300 K": [507, 315, 146, 23], "600 K": [600, 403, 210, 45], "900 K": [641, 443, 247, 65]}, "c": {"300 K": [459, 265, 92, 16], "600 K": [541, 343, 154, 36], "900 K": [584, 391, 198, 65]}}, "conductivity_over_relaxation_time_1e18_per_ohm_m_s": {"300 K": [0.049, 0.48, 4.7, 39], "600 K": [0.046, 0.46, 4.5, 38], "900 K": [0.044, 0.44, 4.3, 37]}, "conductivity_over_relaxation_time_by_axis_1e18_per_ohm_m_s": {"a": {"300 K": [0.07, 0.69, 6.8, 58], "600 K": [0.067, 0.67, 6.6, 57], "900 K": [0.064, 0.64, 6.3, 54]}, "c": {"300 K": [0.0066, 0.063, 0.45, 1.4], "600 K": [0.004, 0.04, 0.33, 1.4], "900 K": [0.003, 0.029, 0.26, 1.4]}}, "undoped_seebeck_coefficient_microvolt_per_K": {"900 K": 96}, "undoped_seebeck_coefficient_with_scattering_by_density_of_states_microvolt_per_K": {"900 K": 528}, "undoped_seebeck_coefficient_by_axis_microvolt_per_K": {"a": {"900 K": 166}, "c": {"900 K": -734}}, "undoped_conductivity_over_relaxation_time_1e18_per_ohm_m_s": {"900 K": 0.0017}, "undoped_conductivity_over_relaxation_time_by_axis_1e18_per_ohm_m_s": {"a": {"900 K": 0.0023}, "c": {"900 K": 0.00039}}, "undoped_carriers_of_each_sign_per_cm3": {"900 K": 2.2e+16}, "fermi_level_below_the_valence_band_top_eV": {"300 K": [-0.08, -0.01, 0.07, 0.33], "600 K": [-0.22, -0.1, 0.04, 0.33], "900 K": [-0.38, -0.2, -0.01, 0.32]}, "conductivity_mass_in_electron_masses": {"300 K": [0.58, 0.58, 0.61, 0.72], "600 K": [0.61, 0.62, 0.63, 0.74], "900 K": [0.64, 0.64, 0.65, 0.77]}, "seebeck_mass_in_electron_masses": {"300 K": [1.1, 1.1, 1.2, 0.75], "600 K": [1.1, 1.1, 1.1, 0.75], "900 K": [1.0, 1.0, 1.0, 0.74]}, "highest_power_factor_over_relaxation_time_1e10_W_per_m_K2_s": {"300 K": 9.7, "600 K": 21, "900 K": 30}, "doping_at_that_power_factor_per_cm3": {"300 K": 1e+20, "600 K": 2e+20, "900 K": 3e+20}, "seebeck_coefficient_at_that_power_factor_microvolt_per_K": {"300 K": 136, "600 K": 160, "900 K": 169}, "gap_of_these_bands_eV": 1.46}, "structure": {"cell": {"a": 3.979, "c": 31.129}, "sites": [["Nd", "6c", 0, 0, 0.1186], ["Zn", "6c", 0, 0, 0.3039], ["P", "6c", 0, 0, 0.3853], ["O", "6c", 0, 0, 0.1949]], "relaxed_in": "r²SCAN", "starting_structure": "a calculated one from the Materials Project"}, "ground_state": {"method": "r²SCAN", "program": "our DFT code", "energy_above_hull_meV_per_atom": 0, "magnetic_order_without_4f_moments": "none"}, "notes_on_the_results": {"notes": ["The bands have a gap of 1.46 eV, against a gap of 1.49 eV without spin–orbit coupling. The 4f electrons of Nd are held in the core. That leaves out their moments, which would scatter the carriers, and their levels, which may lie in the gap and trap them.", "Within 0.3 eV of their top, the valence bands have maxima at the zone-boundary point k = (0, 0, 1.5) (one valley) and at the zone-boundary point k = (0, 0, 1.5) (one valley, 0.05 eV lower). Here k is in the reciprocal axes of the conventional cell. Valleys with a barrier of under 15 meV between them count as one.", "The undoped values hang on the gap, and the coefficient above all on the assumption that electrons and holes have the same relaxation time. At 900 K they hold only for a perfect crystal, since a real one's defects can outnumber so few carriers. At 300 and 600 K the gap is too wide for the sums to give them.", "The values without an axis are for grains of all orientations side by side. It can conduct under 5% as well along c as it does at best, so the coefficient there is of little use, and a few carriers of the other sign can set it.", "The remaining notes are on the crystal's structure and ground state.", "Learned potentials relaxed some other structures of this formula and put them higher, and DFT didn't calculate them, so one may still be lower."]}, "run_times": {"this_property": ["VASP, r²SCAN single point, 2 runs (8 atoms): 43 s (49 k-points, light settings) and 2.6 min (169 k-points) on 4 vCPUs (AMD EPYC).", "VASP, r²SCAN single point with band energies (8 atoms, 100 k-points, bands at 94 k-points): 6.0 min on 4 vCPUs (AMD EPYC).", "VASP, r²SCAN+SOC single point with band energies, 3 runs (8 atoms, 100 k-points): from 7.6 min (bands at 42 k-points) to 17 min (bands at 132 k-points) on 16 vCPUs (AMD EPYC), summing to 36 min.", "BoltzTraP2, band interpolation and Boltzmann transport (8 atoms, 7 bands, 234 irreducible k-points): 5 s on 4 vCPUs (Intel Xeon).", "BoltzTraP2, band interpolation and search for valleys (8 atoms, 7 bands, 234 irreducible k-points): 4 s on 4 vCPUs (Intel Xeon).", "Together these used 10 vCPU-hours."]}}